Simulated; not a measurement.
{"formula": "YCu4Co3O12", "space_group": "Im-3", "property": "magnetic ground state among collinear orders", "method": {"name": "r²SCAN+U (U = 2.3 eV on Co)", "program": "dft", "known_error": "On oxides and halides with a U in our tests, it told rightly whether a magnet has a net moment or is an antiferromagnet in 158 of 184, missed measured ordered moments by 0.3 μB on average, and gave an order to 10 of 11 that really have none. Its competing phases and elements may have used any of our builds. Put on one zero, their energies agreed within 0.13 meV per atom in nine of ten, but about one magnetic run in fifty ended in another state."}, "notes": ["The moments are spins alone, and a site's is that within a sphere whose radius is about 0.4 of its atom's shortest bond.", "r²SCAN binds monovalent Cu in oxides too weakly against divalent Cu and the metal, by about 0.1 eV for each Cu atom in our test against measurement. So it makes Cu₂O unstable against CuO and Cu, though the real one is stable."], "caution": "Some of these results are doubtful; see the notes after them.", "values": {"magnetic_order": "antiferromagnetic", "kind_of_order_is_decided_in_this_method": true, "net_moment_μB_per_formula_unit": 0.0, "site_moments_μB": {"Cu": [0.79, -0.79], "Co": [1.83, -1.83]}, "list_of_orders": [{"order": "the ground state's order (spins opposed in half of the Co–Cu pairs at 3.14 Å, all of the Cu–Cu pairs at 3.61 Å, all of the Co–Co pairs at 3.61 Å, all of the Cu–Cu pairs at 3.63 Å and all of the Co–Co pairs at 3.63 Å)", "energy_meV_per_magnetic_atom": -54}, {"order": "spins opposed in half of the Co–Cu pairs at 3.14 Å, all of the Cu–Cu pairs at 3.61 Å, all of the Co–Co pairs at 3.61 Å, all of the Cu–Cu pairs at 3.63 Å and none of the Co–Co pairs at 3.63 Å", "energy_meV_per_magnetic_atom": -49}, {"order": "spins opposed in half of the Co–Cu pairs at 3.14 Å, all of the Cu–Cu pairs at 3.61 Å, none of the Co–Co pairs at 3.61 Å, all of the Cu–Cu pairs at 3.63 Å and half of the Co–Co pairs at 3.63 Å", "energy_meV_per_magnetic_atom": -49}, {"order": "spins opposed in half of the Co–Cu pairs at 3.14 Å, none of the Cu–Cu pairs at 3.61 Å, none of the Co–Co pairs at 3.61 Å, all of the Cu–Cu pairs at 3.63 Å and none of the Co–Co pairs at 3.63 Å", "energy_meV_per_magnetic_atom": 0}]}, "structure": {"cell": {"a": 7.244}, "sites": [["Y", "2a", 0, 0, 0], ["Cu", "8c", 0.25, 0.25, 0.25], ["Co", "6b", 0, 0.5, 0.5], ["O", "24g", 0, 0.1719, 0.3088]], "relaxed_in": "r²SCAN+U (U = 2.3 eV on Co)", "starting_structure": "a calculated one from the Alexandria database"}, "ground_state": {"method": "r²SCAN+U", "program": "dft", "energy_above_hull_meV_per_atom": 86}, "notes_on_the_results": {"notes": ["By their coarse meshes of k-points, the list's energies can be several meV off.", "One compound that might be among its lowest competing phases, Cu₅Co₁₉O₃₂ (structure by analogy, space group R3m, with 56 atoms in its primitive cell), went uncalculated, so the energy above the hull may be too low.", "Spins are opposed in half of the Co–Cu pairs at 3.14 Å and in all of the Co–Co pairs at 3.62 Å. The spins form (111) layers 1.0 Å apart, two up and two down.", "This is the lowest state found from 43 collinear starts. The list's distances and energies, per Cu or Co atom, are from rougher runs with fewer k-points, on the structure relaxed from parallel spins. With the two compared states relaxed and with the full k-points, this state lies 55 meV per Cu or Co atom below the state that parallel spins led to. Some spins of a parallel start turned over by themselves, so there is no relaxed parallel state to compare with. One of the rougher runs did end with its spins parallel on Cu and Co with the smaller Cu opposed, at +2.4 on the list's scale. The list leaves out further states, from −4.7 up. In the list, the state at 0 is a metal.", "The electrons with a U may settle in several states, and this is the lowest that a search found in this cell. A run that starts from free atoms' orbitals, with high parallel spins, ends instead in a metal. That lies 9 meV per atom above the lowest state that a search of the orbitals finds, with both on a starting guess that a learned potential had relaxed and DFT hadn't.", "The crystal has moments on Cu, which has no U, and in our tests on such compounds the gap in r²SCAN+U was typically a third of HSE06's."]}}